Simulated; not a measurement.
{"formula": "SrNiPtGa2", "space_group": "P4/nmm", "property": "optical response and colour of a metal", "method": {"name": "r²SCAN", "program": "dft", "known_error": "In our tests on 21 metals, its reflectance near 633 nm missed the measured one by 4 percentage points in the median, but by 19 to 28 in copper, TiN and AuAl₂, and in an earlier test by 38 in VN."}, "notes": ["The spectrum is that of independent particles, without local fields or spin–orbit coupling. The free electrons' damping isn't calculated, but taken as 0.1 eV. The transitions between bands are smeared by 0.1 eV, and their lifetimes, which would smooth peaks and dips, are left out.", "A reflectance is a flat surface's at normal incidence, and the colour is that of its mirror reflection in daylight. They and ε are means over polarisations. The film is free-standing and has that mean ε, and the sunlight is AM1.5G. The sphere is far smaller than the wavelength, and a value for a range is a mean over photon energy.", "The lowest plasmon is taken as the first energy at which ε₁ rises through zero with an ε₂ under 2, or under 5 if that zero is sharp. The strongest peak of energy loss can lie far higher. Over 8 eV ε₁ often grazes zero, so the plasmon can be many eV wide, and another zero could have counted. Its energy hasn't been tested against measurement."], "structure": {"origin_choice": 2, "cell": {"a": 4.321, "c": 10.042}, "sites": [["Sr", "2c", 0.25, 0.25, 0.2388], ["Ni", "2a", 0.75, 0.25, 0], ["Pt", "2c", 0.25, 0.25, 0.6361], ["Ga", "2b", 0.75, 0.25, 0.5], ["Ga", "2c", 0.25, 0.25, 0.894]], "relaxed_in": "r²SCAN", "starting_structure": "a calculated one from the Open Quantum Materials Database"}, "values": {"unscreened_plasma_energy_of_free_electrons_eV": 4.76, "least_unscreened_plasma_energy_over_polarisations_eV": 3.26, "polarisation_of_plasmon_and_onset": "across c", "lowest_plasmon_eV": 12.95, "interband_onset_eV": null, "reflectance_percent": {"450 nm": 58, "550 nm": 61, "633 nm": 65, "650 nm": 66}, "permittivity_at_633_nm": {"ε1": -10, "ε2": 15}, "interband_ε2": {"0.5 eV": 63, "0.75 eV": 48, "1 eV": 35, "1.25 eV": 27, "1.5 eV": 25, "2 eV": 14, "3 eV": 6.5, "5 eV": 5.3}, "plasmonic_quality_−ε1/ε2_at_633_nm": 0.67, "colour_CIELAB": {"L*": 83, "a*": 2, "b*": 4, "C*": 4}, "sunlight_absorbed_by_an_opaque_piece_percent": 34, "daylight_through_a_10_nm_film_percent": 32, "width_of_hyperbolic_range_eV": 0.0, "absorption_of_a_small_sphere_in_water_um2_per_um3": {"400 to 700 nm": 26, "700 to 1350 nm": 4.9}, "mean_interband_ε2_from_800_to_2500_nm": 38}, "ground_state": {"method": "r²SCAN", "program": "dft", "energy_above_hull_meV_per_atom": 28, "magnetic_order": "none"}, "notes_on_the_results": {"notes": ["The free electrons' plasma energy is 4.76 eV (5.4 across c and 3.3 along c). The plasmon is given for light polarised across c, where the crystal conducts best. That polarisation's ε₁ first rises through zero at 5.48 eV, but with an ε₂ of 4.1 that is too damped to count as a plasmon. With such a loss a zero counts only if its width is under a fifth of its energy, and this one's width is 5.18 eV. The lowest zero that is sharp, or has little loss, is the plasmon at 12.95 eV.", "For light polarised across c, the ε₂ of the transitions between bands is already over 1 at 0.3 eV, the lowest energy that is looked at, so no onset is given. A clear window, in which it stays under 1 just above the plasmon, is looked for only where the plasmon lies under 5 eV.", "At 633 nm, depending on the polarisation, it reflects 65% across c and 67% along c, a contrast of 3 points by the unrounded values.", "The absorption of a small sphere of it in water has no strong, clear peak between 0.5 and 5 eV, but rises to 79 μm² per μm³ by 5 eV. The sphere's plasmon needs ε₁ near −3.5 and a small ε₂.", "From 5.48 eV to 7.51 eV, ε₁ is negative for one polarisation and positive for another, and that is the widest of several such stretches. But to count as hyperbolic it has to be larger in size than ε₂ in both, and no such range is 0.05 eV wide. Within that stretch it comes nearest at 6.40 eV, where ε is 1.1 + 4.2i across c and −0.64 + 4.0i along c."]}, "run_times": {"this_property": ["r²SCAN single point with independent-particle optics (10 atoms, 294 k-points, 147-point k-mesh for the optics, 161 bands, k·p interpolation between the k-points): 89 s on 4 vCPUs (AMD EPYC)."]}}